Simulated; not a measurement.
{"formula": "Sr2Pt3AuGa4", "space_group": "P-4m2", "property": "plasma frequency and Fermi velocity", "method": {"name": "r²SCAN", "program": "The DFT code and BoltzTraP2 26.3.1", "known_error": "In our tests on 28 metals, its plasma frequencies missed the measured ones by 13% in the median and were mostly too high, most of all in the magnets Fe and FeSn, at 1.7 and 2.6 times the measured."}, "notes": ["BoltzTraP2 interpolated the bands from 115 irreducible k-points. The sums over the Fermi surface are at 300 K, without spin–orbit coupling. The plasma frequency is Drude's, unscreened. All electrons are taken to have one mean free path λ, which isn't calculated. Correlations that make electrons heavier are left out."], "structure": {"cell": {"a": 4.476, "c": 10.086}, "sites": [["Sr", "2g", 0, 0.5, 0.2494], ["Pt", "1a", 0, 0, 0], ["Pt", "2g", 0, 0.5, 0.6243], ["Au", "1b", 0.5, 0.5, 0], ["Ga", "1c", 0.5, 0.5, 0.5], ["Ga", "1d", 0, 0, 0.5], ["Ga", "2g", 0, 0.5, 0.8729]], "relaxed_in": "r²SCAN", "starting_structure": "a calculated one from the Alexandria database"}, "values": {"plasma_frequency_eV": 4.61, "rms_fermi_velocity_1e5_m_per_s": 5.99, "resistivity_times_mean_free_path_1e-16_ohm_m2": 14.3, "lowest_plasma_frequency_eV": 3.22, "highest_plasma_frequency_eV": 5.17, "resistivity_times_mean_free_path_along_best_axis_1e-16_ohm_m2": 11.2, "resistivity_times_mean_free_path_along_worst_axis_1e-16_ohm_m2": 31.6}, "ground_state": {"method": "r²SCAN", "program": "dft", "energy_above_hull_meV_per_atom": 8, "magnetic_order": "none"}, "notes_on_the_results": {"notes": ["The plasma frequency is 5.17 eV in the ab plane and 3.22 along c, with a root mean square of 4.61. On their own k-mesh, these sums have 0.46 states per eV and atom at the Fermi level.", "The resistivity times λ is 11.2 × 10⁻¹⁶ Ω m² in the ab plane and 31.6 along c, with a harmonic mean of 14.3."]}, "run_times": {"this_property": ["r²SCAN single point with band energies (10 atoms, 256 k-points, bands at 50 k-points): 36 s on 4 vCPUs (AMD EPYC).", "r²SCAN single point with band energies, 2 runs (10 atoms, 256 k-points): 15 s (bands at 115 k-points) and 32 s (bands at 320 k-points) on 16 vCPUs (AMD EPYC).", "BoltzTraP2, band interpolation and Boltzmann transport, 2 runs (10 atoms): 4 s (9 bands, 115 irreducible k-points) and 5 s (8 bands, 50 irreducible k-points) on 4 vCPUs (AMD EPYC).", "Together these used 16 vCPU-minutes."]}}